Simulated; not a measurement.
{"material": "amorphous As₁₈Sb₁₅Ge₁₁Se₅₆", "family": "infrared chalcogenide glasses", "design": {"base": "Se", "second": "Ge", "second_percent": 11, "third": "As", "third_percent": 18, "fourth": "Sb", "fourth_percent": 15}, "nominal_atomic_percent": {"As": 18.0, "Ge": 11.0, "Sb": 15.0, "Se": 56.0}, "method": "One cell of this glass, which learned potentials quenched from the melt and DFT then relaxed. One cell's values scatter about the glass's. The melts were cooled under a load, which was chosen to bring six trial glasses near their measured densities. So fast a quench leaves more disorder than a real glass has, and the composition may really crystallise or unmix. VASP then calculated the cells in r²SCAN+rVV10 at one k-point, without spin. A cell counts as relaxed if no force is over 0.15 eV/Å. A learned potential proposes how the ions follow a strain or a field, and directions in which it slides are pinned. That can leave one cell's modulus a fifth too high. The moduli are Voigt's averages, an upper bound. Neighbours are counted within 0.4 Å of the sum of their covalent radii but not across four-membered rings, and their means are over the atoms. The mean bond length averages each kind of bond's median. The formation energy is from the elements' crystals and molecules, whose runs had their own cutoff and k-meshes, with no correction. The electrons' responses are plain r²SCAN's. The spectrum is of independent electrons on a finer mesh, with the empty bands raised by HSE06's shift. Tauc's line is fitted where α is 100,000 to 400,000 per cm. The index is at 1550 nm, from that spectrum alone. The index leaves out the defects' absorption, below the Tauc gap or under 0.25 eV in r²SCAN. A nearly gapless cell's index can be a fifth from the others'.", "check_against_measurements": {"summary": "Against measurements on chalcogenide films and glasses, this method's mean error, and its root-mean-square error in a change, were: density 3% low and 4% (32 cases, and 1 with no value); Young's modulus 14% low and 20% (32 cases); index 7% high and 11% (18 cases); dielectric constant κ 4% high and 24% (8 cases, and 2 with no value); Tauc gap 22% low and 29% (27 cases). Over amorphous materials of all sorts, they were 1% high and 2% for 50 bond lengths, and 1% high and 13% for 53 coordination numbers. Between like materials the Tauc gap did no better than predicting no change. There were too few cases to judge dielectric constant κ. No formation energy or thermal conductivity was compared.", "properties": {"density": {"bar": "met", "least_change_taken_as_resolved": "10%"}, "Young's modulus": {"bar": "missed, with an error in a change of 20%, against a bar of 13% and 44% for predicting no change", "least_change_taken_as_resolved": "22%"}, "refractive index": {"bar": "missed, with an error in a change of 11%, against a bar of 3.5% and 22% for predicting no change", "least_change_taken_as_resolved": "13%"}, "mean bond length": {"bar": "missed, with an error in a change of 2.7% among films, against a bar of 2% and 22% for predicting no change", "least_change_taken_as_resolved": "4%"}, "mean coordination number": {"bar": "missed, with an error in a change of 13% (15% among films), against a bar of 10% and 69% for predicting no change", "least_change_taken_as_resolved": "17%"}}, "failed": {"Tauc gap, between like materials": "an error in a change of 29%, against a bar of 9% and 24% for predicting no change"}}, "atoms_in_the_cell": {"As": 19, "Ge": 11, "Sb": 15, "Se": 57}, "density_g_per_cm3": 4.648, "youngs_modulus_gpa": 19.627, "mean_coordination": 2.569, "mean_bond_length_angstrom": 2.494, "formation_energy_ev_per_atom": -0.123, "static_dielectric_constant": 12.785, "refractive_index": 2.922, "tauc_gap_ev": 1.36, "bulk_modulus_gpa": 13.851, "shear_modulus_gpa": 7.765, "electronic_dielectric_constant": 8.193, "hse06_gap_between_levels_at_gamma_ev": 1.533, "failures": [], "structure_from_the_learned_potential": {"cubic_cell_side_angstrom": 14.414, "positions_angstrom": {"As": [[6.72, 0.538, 11.627], [8.545, 1.437, 13.685], [6.406, 2.703, 10.328], [0.444, 4.835, 8.57], [0.104, 0.449, 11.464], [12.364, 5.099, 14.318], [12.294, 4.77, 10.964], [4.753, 10.611, 1.905], [8.528, 13.496, 4.118], [2.982, 12.505, 5.156], [14.291, 6.523, 0.741], [10.662, 13.243, 2.961], [2.729, 9.193, 1.465], [11.907, 12.101, 14.13], [7.225, 4.334, 3.424], [4.497, 0.206, 12.543], [7.974, 9.398, 11.554], [1.559, 11.031, 6.537], [3.503, 5.081, 3.667]], "Ge": [[11.895, 6.577, 3.644], [2.88, 5.219, 9.435], [1.156, 3.127, 1.696], [3.358, 1.311, 10.614], [10.3, 4.373, 6.49], [8.782, 12.918, 9.499], [10.716, 1.378, 10.684], [1.741, 8.539, 10.209], [5.785, 6.882, 5.631], [7.017, 6.988, 13.432], [3.488, 9.588, 6.904]], "Sb": [[9.016, 4.712, 1.354], [8.163, 5.698, 8.708], [3.197, 12.617, 1.156], [13.695, 8.306, 6.729], [4.83, 1.286, 5.298], [11.63, 13.879, 6.44], [5.808, 11.889, 5.492], [10.705, 10.188, 8.811], [7.379, 0.931, 2.583], [3.905, 8.779, 13.539], [12.311, 9.71, 2.042], [4.912, 4.058, 12.228], [13.707, 2.853, 5.596], [0.324, 11.505, 9.938], [13.388, 1.049, 0.136]], "Se": [[4.458, 4.911, 5.894], [1.554, 10.832, 0.149], [2.414, 3.357, 11.371], [10.128, 3.629, 11.065], [9.753, 0.83, 5.226], [8.033, 3.825, 6.861], [6.372, 14.093, 6.66], [7.784, 4.734, 13.383], [2.429, 7.787, 8.05], [4.737, 1.97, 8.818], [11.524, 11.892, 4.739], [2.706, 10.674, 10.583], [14.187, 6.164, 3.145], [4.97, 14.328, 3.106], [4.29, 8.621, 4.867], [10.556, 11.917, 10.761], [12.641, 9.842, 13.871], [11.749, 6.573, 12.466], [8.806, 11.516, 7.589], [6.273, 7.672, 11.269], [10.955, 7.502, 1.663], [2.688, 0.165, 6.256], [10.177, 11.286, 1.534], [2.113, 6.608, 11.453], [5.141, 10.959, 7.839], [0.147, 5.875, 6.334], [10.784, 4.512, 4.121], [10.534, 6.299, 7.824], [8.708, 8.624, 13.723], [13.585, 3.715, 12.733], [9.196, 0.767, 8.953], [9.614, 8.275, 10.172], [5.24, 7.015, 0.502], [5.439, 10.863, 14.005], [11.564, 8.336, 5.154], [1.807, 5.108, 0.532], [5.174, 3.998, 2.257], [10.302, 0.128, 12.678], [14.192, 12.598, 12.26], [6.581, 12.909, 10.388], [9.916, 2.277, 1.229], [6.751, 7.646, 7.629], [1.594, 12.596, 3.245], [13.238, 2.847, 2.052], [0.586, 9.607, 4.885], [1.659, 14.366, 9.657], [1.561, 1.24, 0.312], [13.426, 13.064, 1.323], [4.852, 2.098, 13.959], [1.107, 2.824, 7.487], [13.743, 0.271, 5.211], [12.874, 0.921, 9.763], [2.186, 3.041, 3.868], [13.845, 9.102, 10.439], [7.686, 13.913, 0.43], [7.344, 6.712, 3.836], [11.753, 2.739, 7.364]]}}, "structure_relaxed_by_dft": {"cubic_cell_side_angstrom": 14.509, "positions_angstrom": {"As": [[6.688, 0.724, 11.705], [8.76, 1.644, 13.74], [6.19, 2.77, 10.323], [0.622, 4.829, 8.69], [14.333, 14.47, 11.558], [12.567, 5.042, 0.154], [12.461, 4.899, 11.221], [4.167, 10.724, 1.589], [8.666, 13.795, 4.192], [2.932, 12.316, 4.391], [0.073, 6.39, 0.886], [10.77, 13.398, 3.014], [2.751, 8.731, 1.062], [11.161, 12.12, 14.249], [7.404, 4.427, 3.567], [4.51, 0.311, 12.73], [8.571, 9.489, 11.976], [1.631, 11.029, 6.054], [3.624, 4.986, 3.64]], "Ge": [[12.323, 6.639, 3.741], [3.003, 5.232, 9.687], [1.231, 2.956, 1.682], [3.161, 1.272, 10.826], [10.442, 4.653, 6.537], [8.577, 13.253, 9.36], [10.807, 1.544, 10.649], [1.87, 8.689, 10.375], [5.882, 6.918, 5.807], [7.143, 7.152, 13.805], [3.619, 9.881, 6.958]], "Sb": [[9.121, 4.904, 1.411], [8.268, 5.668, 8.904], [2.06, 12.126, 0.671], [14.262, 8.336, 6.673], [4.732, 1.17, 4.968], [11.619, 14.105, 6.557], [6.261, 12.27, 6.231], [10.958, 10.369, 8.955], [7.44, 0.981, 2.505], [4.088, 8.785, 13.176], [12.875, 9.934, 1.781], [4.774, 4.144, 12.297], [13.838, 2.888, 5.755], [13.768, 11.136, 9.449], [13.417, 1.077, 14.489]], "Se": [[4.553, 4.92, 5.898], [0.705, 9.838, 0.186], [2.305, 3.406, 11.561], [10.257, 3.786, 11.215], [9.924, 1.072, 5.198], [8.211, 3.948, 6.933], [6.54, 0.267, 6.647], [7.751, 4.821, 13.681], [2.688, 8.038, 8.183], [4.463, 1.904, 8.962], [11.58, 12.092, 4.885], [2.855, 10.52, 11.361], [0.056, 5.988, 3.284], [5.167, 14.211, 2.873], [4.774, 8.908, 5.07], [10.398, 12.315, 10.558], [12.037, 9.936, 13.797], [11.942, 6.591, 12.86], [8.562, 11.898, 7.417], [6.746, 7.918, 11.545], [11.594, 7.564, 1.684], [2.809, 14.182, 5.889], [10.135, 11.363, 1.841], [2.037, 6.656, 11.587], [4.847, 11.413, 8.277], [0.523, 5.864, 6.461], [11.044, 4.64, 4.181], [10.481, 6.619, 7.839], [9.002, 8.584, 14.185], [13.692, 3.718, 12.943], [9.14, 1.043, 8.995], [10.329, 8.449, 10.634], [5.322, 7.266, 0.699], [5.259, 11.035, 13.944], [11.971, 8.297, 5.331], [1.976, 4.932, 0.58], [5.404, 4.034, 2.298], [10.442, 0.294, 12.648], [13.63, 12.219, 11.825], [6.441, 13.244, 10.398], [10.046, 2.466, 1.2], [6.516, 7.406, 8.022], [1.053, 12.8, 2.967], [13.417, 2.734, 2.075], [1.064, 9.197, 4.604], [1.599, 14.198, 9.963], [1.515, 1.118, 0.187], [13.216, 12.962, 0.739], [4.809, 2.241, 14.101], [1.213, 2.787, 7.586], [13.818, 0.306, 5.43], [13.034, 1.145, 9.865], [2.316, 2.895, 3.822], [14.005, 8.758, 10.372], [7.918, 14.162, 0.33], [7.49, 6.792, 4.042], [11.878, 3.013, 7.501]]}}, "run_times": ["melt and quench on a learned NEP in LAMMPS, and an anneal on PET-MAD-S 1.6, 6 runs (98 to 102 atoms): 948 to 1,202 s each on 4 vCPUs (AMD EPYC).", "r²SCAN+rVV10 relaxation in VASP, 6 runs (98 to 102 atoms): 335 to 2,470 s each on 16 vCPUs (AMD EPYC, Intel Xeon).", "r²SCAN response to a field in VASP, 4 runs (98 to 102 atoms): 2,001 to 2,512 s each on 16 vCPUs (AMD EPYC).", "r²SCAN+rVV10 force constants in VASP, 4 runs (98 to 102 atoms): 489 to 1,358 s each on 16 vCPUs (AMD EPYC).", "r²SCAN+rVV10 elastic constants in VASP, 6 runs (98 to 102 atoms): 883 to 1,161 s each on 16 vCPUs (AMD EPYC).", "HSE06 levels in VASP, 4 runs (98 to 102 atoms): 138 to 242 s each on 16 vCPUs (AMD EPYC, Intel Xeon).", "r²SCAN optical spectrum in VASP, 4 runs (98 to 102 atoms): 357 to 768 s each on 16 vCPUs (AMD EPYC, Intel Xeon)."]}